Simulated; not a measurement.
{"title": "A matched pair for the selective deposition of Mo: MoCl₅, with iPrOH as the inhibitor, on TiN(100) and on Al₂O₃", "precursor": "MoCl₅ [molybdenum pentachloride]", "inhibitor": "iPrOH [isopropanol]", "co-reactant": "H₂ [hydrogen]", "series": ["Selective deposition: MoCl₅ [molybdenum pentachloride], after each inhibitor, on two surfaces. The first is bare TiN(100), and the second is amorphous Al₂O₃ with 7.2 OH per nm²"], "method": "Plane-wave PAW DFT, on periodic slabs. Learned potentials quenched any glass and proposed the poses and paths, and r²SCAN+rVV10 refined the lowest, so it gives the structures, bond lengths and charges. The other functionals' energies are single points on those structures, with hybrids only where the slab has a gap. A lower pose or path may exist, and only a few sorts of first reaction were searched. On a layer those were up to three sorts at what is left of the surface, and one attack on the inhibitor.", "known_errors": "Such calculations failed our test of whether they predict a measured selectivity. A kinetic rule, which we fixed beforehand, turned their energies into a call of growth on one surface, on the other, or with no selectivity. It was right for 22 of 50 published cases (44%), where always saying “no selectivity” is right for 25. Of the 25 selective cases it got 6 and had 3 backwards, and it called 9 of the other 25 selective. Where all the functionals agreed it was right for 19 of 38. On 24 further cases it got 11, as does that same guess. This tests the slabs, the energies and that rule together, and says nothing of any one energy's accuracy. The simpler comparisons of rates that are given here weren't tested themselves, and neither they nor the methods' agreement should be read as a forecast of whether or where a film grows. Each surface is one small, ideal patch, which is taken to stay as it is. A rate is that of the most reactive site that was found, however scarce, so a face with few such sites can seem as reactive as one with many. Steps, grain boundaries, dirt, later reactions, the precursor's decomposition in the gas and the growth of nuclei are left out, so a ratio of first steps' rates isn't a film's selectivity. This method's transition states missed our check against measurements: r²SCAN+rVV10 put 18 of 19, mostly of small molecules on silicon and metals, lower against the gas than experiments do, and was off by 0.38 eV on average (76% of their mean size, or 3.7 decades in a rate at 250 °C), and rev-vdW-DF2 by 0.30 eV (59%). A second check judged r²SCAN+rVV10's mean errors by pass marks that we fixed beforehand. Its measurements are mostly of small molecules, and its desorptions mostly of weakly bound ones, near 200 K. The 55 free-energy barriers to desorption from metals were 22% off, mostly too high, which passes, but is no better than guessing one value for all (rev-vdW-DF2 was 30% off, mostly too low, and misses). Without Au and Ag r²SCAN+rVV10's error is 32%, which would miss. The 31 on bare oxides and graphite were 18% off, which passes (rev-vdW-DF2 was 29% off, and misses). The 20 prefactors of desorption were 1.5 decades off, mostly too high, which only just passes, but is no better than guessing one value for all. The 16 free-energy barriers to a first reaction on metals were 26% off, mostly too low, which misses (rev-vdW-DF2 was 26% off, mostly too low, and misses). The 14 free-energy barriers to a layer's decomposition on metals were 51% off, mostly too high, which misses, and is no better than guessing one value for all (rev-vdW-DF2 was 50% off, and misses). The worst was four times too high, in a perfect layer that left its fragments no free site, and 3 more layers gave no value. The 10 chances that a precursor reacts at a collision were 4.2 decades off, too high in 8, which misses, and is no better than guessing one value for all (rev-vdW-DF2 was 4.0 decades off, too high in 8, and misses). About half of those references are our estimates from the dose that saturates a face, whereas the calculation is for its best site. The 12 chances that H₂ or CH₄ reacts at a collision with a metal were 1.6 decades off, too high in 12, which passes (rev-vdW-DF2 was 1.0 decades off, too high in 10, and passes). The 43 full layers' densities were 27% off, which misses. On metals the outcome was right for 42 of 43 molecules that react on heating, and 18 of 27 that leave whole, which misses. Another 5 of its slowest cases hadn't ended. No rate was checked for a precursor of Mo, Ru or Hf, on a native oxide, or for any precursor on a layer. The Al₂O₃ slab isn't in its lowest form. The values here count from the slab as it was prepared, unless they say otherwise.", "definitions": "Energies are electronic ones, in eV, with no zero-point term. A binding energy, a top and a reaction energy count from the surface and the molecule apart, and are negative where they lie lower. A reaction's top is its highest saddle, or what stands in for one, and its products may lie higher still. Its barrier is that top above the whole molecule's bound state, as it's given. No barrier was searched between that state and the gas or a path's start, so the desorption barrier is taken as the binding's size. A reaction's values are those of the site where its path was followed, and its product may lie lower at another. A table of the fastest reaction's rates takes each method's own fastest at each temperature. But on a layer each reaction's way in from the gas was followed too, and gives the top where it's the harder step. A layer's loss counts from the intact layer, with any co-reactant apart. It's that of one of the better-held molecules, so a weaker one may go sooner, and the last ones later. A method that has no value for it is given r²SCAN+rVV10's in the fates. Those and the uptakes are a freshly dosed layer's, before any co-reactant. A star marks what is bound to the surface, and ·H a molecule or ligand that has taken up a hydrogen.", "rates": {"about": "Rates are by transition-state theory, from each named method's energies on r²SCAN+rVV10's structures, with a value for each temperature. The spread is the range of the methods' logarithms. rev-vdW-DF2 and optB88-vdW are close kin, so their agreement shows little. Gases are ideal, with their translation, rigid rotation, symmetry number and spin. Calculated vibrations are r²SCAN+rVV10's harmonic ones, of the whole molecule and of the surface's light atoms that it engages. A small imaginary one counts as real, and any under 50 cm⁻¹ is raised to that. Vibrations from the clean face are r²SCAN+rVV10's harmonic ones for the same sort of state without the inhibitor, so they leave out any entropy that crowding takes. Estimated vibrations come from a rule of ours, which turns a gas's rigid motions into soft vibrations and is fitted to calculated ones, so their prefactors are only typical ones. On 919 calculated states, most of them outside that fit, it misses the free energy's thermal part by 12% on average (about 13-fold in a rate at 280 °C), and by far more with bulky ligands, so it's shifted to match a like calculated state where there is one. Every site is taken to cover 0.2 nm², to match the calculated one, to ignore its neighbours and to trap each molecule that strikes it while it's empty. Desorption follows from that by detailed balance. “At once” marks a constant over kT/h, about 10¹³ s⁻¹, where this theory fails and no spread is given. A reaction's rate is how fast an unreacted site is converted for good, if that were its only reaction. A product can fall back until its by-product leaves, or until a further step uses it up, which is assumed to take a second. Only the time that a site spends unreacted is counted, so a rate can exceed that step's. A layer's group that leaves as a molecule counts as lost only once it's in the gas. An H atom that splits off an arriving molecule on a metal is assumed not to return. The rate includes the wait for a molecule, so it can't exceed the collisions, and methods that all reach that limit may still differ on the barrier. Tunnelling, other conformers and a weakly bound molecule's free gliding are left out, so the spread isn't the whole error. These are single steps on an ideal face, and not rates of growth.", "celsius": [250, 400, 550], "pressures_Pa": {"precursor": 10, "inhibitor": 100, "co-reactant": 100}}, "surfaces": {"TiN(100)": {"is": "bare TiN(100)", "work_function_eV": {"r²SCAN+rVV10": 2.79}}, "Al₂O₃": {"is": "amorphous Al₂O₃ with 7.2 OH per nm²", "note": "This is one patch of 1.1 nm² of one glass, whose sites differ from each other and from other patches'.", "its_form_here": "These are the values of another form of the surface, 0.15 eV below the prepared one in r²SCAN+rVV10, to which it relaxed once a molecule was taken off.", "slab's_band_edges_from_the_vacuum_eV": {"r²SCAN+rVV10": {"highest_filled": -6.02, "lowest_empty": -1.62}, "HSE06-D3(BJ)": {"highest_filled": -6.81, "lowest_empty": -1.44}}}}, "precursor_on_the_clean_surfaces": {"TiN(100)": {"cell": "1.16 nm², 104 atoms before the gas, 3×3 k-points and 510 eV", "whole_molecule": {"held_by": "4 bonds between its Cl and the face's Ti and 1 bond between its Mo and the face's N", "shortest_distances_Å": {"its Cl to the face's Ti": 2.42, "its Mo to the face's N": 2.23}, "its_most_stretched_bond": "Mo–Cl, by 10%", "bader_charge_of_the_bound_molecule_e": -1.43, "binding_energy_eV": {"r²SCAN+rVV10": -6.57, "rev-vdW-DF2": -5.69, "optB88-vdW": -5.89, "spread": "0.88 eV (13%)"}, "vibrations": "calculated", "desorption": {"log10_prefactor_per_second_at_400_C": 18.9, "log10_rate_constant_per_second": {"r²SCAN+rVV10": [-43.1, -29.3, -20.5], "rev-vdW-DF2": [-34.6, -22.7, -15.1], "optB88-vdW": [-36.6, -24.2, -16.4], "spread": [8.5, 6.6]}}}, "fastest_reaction_by_r²SCAN+rVV10_at_400_C": {"equation": "MoCl₅ → MoCl₄* + Cl*", "doubts": ["Some of these results are doubtful; see the notes after them."], "sort": "scission of its Mo–Cl bond", "lengths_at_its_top_Å": {"Mo–Cl, parting": 3.46}, "bader_charge_of_the_gas's_atoms_at_its_end_e": -1.78, "reaction_energy_eV": {"r²SCAN+rVV10": -6.79, "rev-vdW-DF2": -5.97, "optB88-vdW": -6.19, "spread": "0.82 eV (12%)"}, "vibrations": "calculated", "log10_prefactor_per_second_at_400_C": 12.8, "notes_on_the_results": {"doubts": ["By r²SCAN+rVV10 at 400 °C its product mostly falls back, so its rate rests on the assumed further step, and would be higher if that is quicker."]}}}}, "inhibitor_on_the_clean_surfaces": {"TiN(100)": {"cell": "1.16 nm², 104 atoms before the gas, 3×3 k-points and 540 eV", "doubts": ["Some of these results are doubtful; see the notes after them."], "whole_molecule": {"held_by": "1 bond between its O and the face's Ti and 1 hydrogen bond between its H and the face's N", "shortest_distances_Å": {"its O to the face's Ti": 2.26, "its H to the face's N": 2.25}, "bader_charge_of_the_bound_molecule_e": -0.03, "binding_energy_eV": {"r²SCAN+rVV10": -0.95, "rev-vdW-DF2": -0.82, "optB88-vdW": -0.92, "spread": "0.13 eV (14%)"}, "vibrations": "calculated", "desorption": {"log10_prefactor_per_second_at_400_C": 16.5, "log10_rate_constant_per_second": {"r²SCAN+rVV10": [8.7, 10.5, 11.5], "rev-vdW-DF2": [9.9, 11.4, 12.3], "optB88-vdW": [8.9, 10.7, 11.7], "spread": [1.2, 0.9, 0.8]}}}, "fastest_reaction_by_r²SCAN+rVV10_at_400_C": {"equation": "iPrOH → OiPr* + H*, by O–H scission, with the H going to the face's N", "doubts": ["Some of these results are doubtful; see the notes after them."], "sort": "scission of its O–H bond at the face's N", "lengths_at_its_top_Å": {"O–H, parting": 1.27, "H–N, forming": 1.26}, "bader_charge_of_the_gas's_atoms_at_its_end_e": -0.27, "reaction_energy_eV": {"r²SCAN+rVV10": -0.88, "rev-vdW-DF2": -0.68, "optB88-vdW": -0.81, "spread": "0.20 eV (23%)"}, "vibrations": "calculated", "log10_prefactor_per_second_at_400_C": 12.8, "notes_on_the_results": {"doubts": ["By r²SCAN+rVV10 at 400 °C its H could return within a second, so its rate holds only if that H is carried off."]}}, "other_reactions": [{"equation": "iPrOH → C₃H₇O* + H*, by C–H scission, with the H going to the face's N", "r²SCAN+rVV10": {"reaction_energy_eV": 0.11}, "notes_on_the_results": {"doubts": ["At 400 °C its product mostly falls back."]}}, {"equation": "iPrOH → C₃H₇O* + H*, by C–H scission, on the face's metal atoms", "doubts": ["Some of these results are doubtful; see the notes after them."], "r²SCAN+rVV10": {"reaction_energy_eV": -0.39}, "notes_on_the_results": {"doubts": ["Its reaction energy is that of a lower form of the product, to which no way was calculated."]}}], "notes_on_the_results": {"doubts": ["The program warned of the electronic state or energy of the bound molecule (density in vacuum)."]}}, "Al₂O₃": {"cell": "1.11 nm², 111 atoms before the gas, 1×1 k-points and 540 eV", "whole_molecule": {"held_by": "1 bond between its O and the face's Al", "shortest_distances_Å": {"its O to the face's Al": 1.97}, "bader_charge_of_the_bound_molecule_e": 0.0, "binding_energy_eV": {"r²SCAN+rVV10": -1.24, "rev-vdW-DF2": -1.11, "optB88-vdW": -1.26, "HSE06-D3(BJ)": -1.19, "ωB97M-V": -1.26, "spread": "0.15 eV (12%)"}, "vibrations": "calculated", "desorption": {"log10_prefactor_per_second_at_400_C": 17.0, "log10_rate_constant_per_second": {"r²SCAN+rVV10": [6.5, 8.9, 10.3], "rev-vdW-DF2": [7.7, 9.8, 11.1], "optB88-vdW": [6.3, 8.7, 10.2], "HSE06-D3(BJ)": [7.0, 9.3, 10.6], "ωB97M-V": [6.3, 8.7, 10.2], "spread": [1.4, 1.1, 0.9]}}}, "fastest_reaction_by_r²SCAN+rVV10_at_400_C": {"equation": "OH* + iPrOH → OiPr* + H₂O", "sort": "condensation of its O–H with the face's O–H group", "lengths_at_its_top_Å": {"O–H, parting": 1.16, "H–O, forming": 1.29, "Al–O, forming": 1.88}, "desorption_barrier_of_the_by_product_eV": {"r²SCAN+rVV10": 0.61, "rev-vdW-DF2": 0.58, "optB88-vdW": 0.61, "HSE06-D3(BJ)": 0.59, "ωB97M-V": 0.55, "spread": "0.06 eV (10%)"}, "vibrations": "calculated", "log10_prefactor_per_second_at_400_C": 12.2}, "other_reactions": [{"equation": "iPrOH → OiPr* + H*, by O–H scission", "doubts": ["Some of these results are doubtful; see the notes after them."], "r²SCAN+rVV10": {"reaction_energy_eV": -0.66}, "notes_on_the_results": {"doubts": ["At 400 °C its product mostly falls back.", "Its product is only a shoulder just past the saddle, and no settled form of it was found."]}}]}}, "inhibitor_layers": {"TiN(100)": {"form": "a layer of C₃H₇O from iPrOH, held by O–Ti bonds (iPrOH → C₃H₇O* + ½ H₂)", "doubts": ["Some of these results are doubtful; see the notes after them."], "molecules_in_the_cell": 9, "molecules_per_nm2": 5.0, "bonds_to_the_face": {"O–Ti": {"for_each_molecule": 1.0, "mean_Å": 1.83}}, "share_of_the_face_hidden_from_above": 0.98, "widest_opening_from_above_Å": 0.6, "energy_of_adding_the_first_eV": {"rev-vdW-DF2": -1.26, "optB88-vdW": -1.45}, "loss_by_heat": {"equation": "C₃H₇O* → C₃H₇* + O*", "doubts": ["Some of these results are doubtful; see the notes after them."], "vibrations": "calculated and estimated", "notes_on_the_results": {"doubts": ["By r²SCAN+rVV10 at 400 °C its product mostly falls back, so its rate of crossing is an upper limit on its decomposing by this path.", "In C₃H₇O* → C₃H₇* + O* nothing was followed to the gas. Its products lie where the path ended, which may be far above their lowest places. So the molecule may decompose nearly as fast as it crosses that top."]}}, "loss_by_H₂": {"equation": "C₃H₇O* + H₂ → iPrOH + H*", "note": "In r²SCAN+rVV10 its top is crossed far faster than this, and the rate is set by the escape of what leaves.", "reaction_energy_with_the_by_product_adsorbed_eV": {"r²SCAN+rVV10": 0.64, "rev-vdW-DF2": 0.63, "optB88-vdW": 0.68, "spread": "0.05 eV (8%)"}, "reaction_energy_with_the_by_product_in_the_gas_eV": {"r²SCAN+rVV10": 1.73, "rev-vdW-DF2": 1.49, "optB88-vdW": 1.72, "spread": "0.24 eV (14%)"}, "vibrations": "calculated", "log10_rate_per_molecule_per_second": {"r²SCAN+rVV10": [-8.1], "rev-vdW-DF2": [-5.8, -2.7, -1.2], "optB88-vdW": [-8.0, -4.3]}, "notes_on_the_results": {"doubts": ["This is of H₂'s binding. No bound state of the whole molecule was found."]}}, "notes_on_the_results": {"doubts": ["The program warned of the cell with 4 molecules (density in vacuum).", "The program warned of the cell with 5 molecules (density in vacuum).", "The program warned of the cell with 6 molecules (density in vacuum).", "The program warned of the cell with 7 molecules (density in vacuum).", "The program warned of the cell with 8 molecules (density in vacuum).", "The program warned of the cell with 9 molecules (density in vacuum).", "The program warned of the layer with a hole (density in vacuum)."]}}, "Al₂O₃": {"form": "a layer of C₃H₇O from iPrOH, held by O–Al bonds, in place of some of the face's OH (iPrOH + OH* → C₃H₇O* + H₂O)", "molecules_in_the_cell": 4, "molecules_per_nm2": 3.6, "height_Å": 2.8, "bonds_to_the_face": {"O–Al": {"for_each_molecule": 1.2}}, "hydrogen_bonds": {"the face's O–H to its O": {"for_each_molecule": 0.5, "mean_Å": 1.87}}, "share_of_the_face_hidden_from_above": 0.82, "face's_protons_left_in_the_cell": {"O–H": 4}, "energy_of_adding_the_first_eV": {"r²SCAN+rVV10": -0.29, "rev-vdW-DF2": -0.28, "optB88-vdW": -0.39, "HSE06-D3(BJ)": -0.33, "ωB97M-V": -0.35, "spread": "0.11 eV (38%)"}, "loss_by_heat": {"equation": "C₃H₇O* + H* → iPrOH", "vibrations": "calculated"}, "loss_by_H₂": {"equation": "C₃H₇O* + H₂ → iPrOH + H*", "reaction_energy_with_the_by_product_in_the_gas_eV": {"r²SCAN+rVV10": 2.4, "rev-vdW-DF2": 2.27, "optB88-vdW": 2.52, "HSE06-D3(BJ)": 2.3, "ωB97M-V": 2.47, "spread": "0.25 eV (10%)"}, "vibrations": "calculated", "log10_rate_per_molecule_per_second": {"r²SCAN+rVV10": [-14.8, -9.6, -6.5], "rev-vdW-DF2": [-13.5, -8.8, -6.2], "optB88-vdW": [-15.9, -10.5, -7.1], "HSE06-D3(BJ)": [-13.7, -8.8, -6.0], "ωB97M-V": [-15.4, -10.1, -7.2], "spread": [2.4, 1.7, 1.2]}}}}, "precursor_on_a_full_layer": {"TiN(100)": {"note": "These take the layer as given, though r²SCAN+rVV10 doesn't show it to stay at 400 or 550 °C.", "cell": "1.78 nm², with 259 atoms in the slab and its layer, 2×2 k-points and a cutoff of 540 eV", "doubts": ["Some of these results are doubtful; see the notes after them."], "whole_molecule": {"held_by": "the charge that it has traded with the surface, with no bond or hydrogen bond, going by distances", "shortest_distances_Å": {"its Cl to an inhibitor's H": 2.66}, "height_of_its_Mo_above_the_undisturbed_layer's_highest_heavy_atom_Å": 2.6, "bader_charge_of_the_bound_molecule_e": -0.88, "binding_energy_eV": {"r²SCAN+rVV10": -2.15, "rev-vdW-DF2": -1.67, "optB88-vdW": -1.99, "spread": "0.48 eV (22%)"}, "vibrations": "estimated", "desorption": {"log10_prefactor_per_second_at_400_C": 16.8, "log10_rate_constant_per_second": {"r²SCAN+rVV10": [1.9, 4.6], "rev-vdW-DF2": [7.5], "optB88-vdW": [-0.9, 3.1, 5.6]}}}, "note_on_the_rates": "They take the molecule to wait as the bound ion, whose coverage isn't known. An empty site's rate, which is an upper limit, has a log10 of 1.7 at 400 °C in r²SCAN+rVV10.", "notes_on_the_results": {"doubts": ["The bound precursor is partly or wholly an ion, with no bond to the face or the layer. Such ions repel, so this binding holds only for about one to a cell, and doesn't show that they would fill the sites. No hybrid checked that transfer of charge, which semilocal functionals tend to overstate."]}}}, "precursor_on_a_layer_with_one_molecule_missing": {"Al₂O₃": {"note": "These take the layer as given, though r²SCAN+rVV10 doesn't show it to stay at 250 or 400 or 550 °C.", "cell": "1.11 nm², with 138 atoms in the slab and its layer, 1×1 k-points and a cutoff of 540 eV", "whole_molecule": {"held_by": "bonding of its Cl to the face's Al, bonding of its Mo to the face's O and hydrogen bonding of its Cl to the face's H", "shortest_distances_Å": {"its Cl to the face's H": 2.44, "its Mo to the face's O": 2.29, "its Cl to the face's Al": 2.52}, "height_of_its_Mo_above_the_undisturbed_layer's_highest_heavy_atom_Å": -0.3, "bader_charge_of_the_bound_molecule_e": -0.26, "binding_energy_eV": {"r²SCAN+rVV10": -1.01, "rev-vdW-DF2": -0.79, "optB88-vdW": -1.11, "HSE06-D3(BJ)": -1.01, "spread": "0.32 eV (32%)"}, "vibrations": "estimated", "desorption": {"log10_prefactor_per_second_at_400_C": 19.2, "log10_rate_constant_per_second": {"r²SCAN+rVV10": [10.7, 12.6, "at once"], "rev-vdW-DF2": [12.7, "at once", "at once"], "optB88-vdW": [9.7, 11.8, 13.2], "HSE06-D3(BJ)": [10.7, 12.6, "at once"], "spread": [3.0, null, null]}}}, "fastest_reaction_by_r²SCAN+rVV10_at_400_C": {"equation": "[C₃H₇O]* + MoCl₅ → Cl* + [C₃H₇O]MoCl₄, where the inhibitor's group is in square brackets", "doubts": ["Some of these results are doubtful; see the notes after them."], "sort": "an attack at the O that anchors the inhibitor, with a ligand going to the face's Al", "lengths_at_its_top_Å": {"Mo–Cl, parting": 2.48, "Mo–O, forming": 1.95, "Cl–Al, forming": 2.56}, "reaction_energy_with_the_by_product_in_the_gas_eV": {"r²SCAN+rVV10": -0.63, "rev-vdW-DF2": -0.55, "optB88-vdW": -0.44, "HSE06-D3(BJ)": -0.64, "spread": "0.20 eV (32%)"}, "desorption_barrier_of_the_by_product_eV": {"r²SCAN+rVV10": 0.95, "rev-vdW-DF2": 0.76, "optB88-vdW": 1.12, "HSE06-D3(BJ)": 1.12, "spread": "0.36 eV (38%)"}, "vibrations": "calculated and estimated", "log10_prefactor_per_second_at_400_C": 13.2, "notes_on_the_results": {"doubts": ["Its saddle wasn't followed down to the reactants and the products.", "Other bonds changed too, or an inhibitor was pushed up, and the energies include that."]}}, "other_reactions": [{"equation": "O–H* + MoCl₅ → O–MoCl₄* + HCl", "r²SCAN+rVV10": {"reaction_energy_with_the_by_product_in_the_gas_eV": -0.8}}]}}, "comparison": {"about": "These are calculated steps on ideal slabs, and no forecast of whether or where a film grows, even where the methods agree. A rule that we built on such steps called 22 of 50 published cases of selective deposition rightly (44%), where always saying “no selectivity” gets 25. What follows comes from the same states as the rates above. The precursor's uptake is how often an empty site gains it for at least a second. Where the bound molecule stays that long, every collision is assumed to count, less any that a calculated saddle before that state turns back. Otherwise it's the collisions times the chance of its likeliest reaction that leaves its central atom there. It has a range where a product can fall back or carry that atom off, or where the whole molecule, if it ignored its neighbours, would fill most sites but leaves within a second, as the further step that uses that state up takes a second or no time. Where r²SCAN+rVV10 has a by-product leave within that second, its calculated exit is the further step, and gives no range. By our own criterion the inhibitor stays where a lone molecule takes the layer's form within 100 s at 100 Pa, and then can't return to the gas within a second. A form that loses an H to a metal, or an acidic one to a bare metallic nitride's N or a metal's adsorbed O (whose hop to the metal is assumed), stays instead unless it's over 0.2 eV uphill in free energy, with that H adsorbed or gone as H₂ at 0.1 Pa, and always where we lack the H's energy. The layer is then taken to be complete, unless heat removes one of its molecules, or takes one over the top of a scission on a metal (other than a β hydrogen's), within a second, which may only thin it, and the precursor then has no rate. Nor has it where a form that wouldn't last crosses such a top, or loses one of two fragments other than H, sooner than it returns to the gas. Otherwise, where no form stays the surface is taken to be clean, though a few molecules may still break there, and where only another form does, whose layer wasn't calculated, the precursor has no rate. A layer is full by our own cut-off on what a further molecule gains, and a missing molecule's site is as it was before the inhibitor came. Further bonds, cross-links and reactions of a molecule's leftover ligands are left out, and only a few sorts of loss were searched. A form that has given off a by-product is assumed not to return, though on a hydroxylated oxide it might, by taking a neighbouring OH's proton.", "the_inhibitor's_fate": {"TiN(100)": {"r²SCAN+rVV10": ["stays", "may decompose", "thins or decomposes"], "rev-vdW-DF2": ["stays", "thins or decomposes", "thins or decomposes"], "optB88-vdW": ["stays", "thins or decomposes", "thins or decomposes"]}, "Al₂O₃": {"r²SCAN+rVV10": ["thins or decomposes", "thins or decomposes", "thins or decomposes"], "rev-vdW-DF2": ["thins or decomposes", "thins or decomposes", "thins or decomposes"], "optB88-vdW": ["thins or decomposes", "thins or decomposes", "thins or decomposes"], "HSE06-D3(BJ)": ["thins or decomposes", "thins or decomposes", "thins or decomposes"], "ωB97M-V": ["thins or decomposes", "thins or decomposes", "thins or decomposes"]}}, "log10_of_the_precursor's_uptake_on_TiN(100)_over_that_on_Al₂O₃": {"without the inhibitor": {"r²SCAN+rVV10": [0.0, 0.0, 0.0], "rev-vdW-DF2": [0.0, 0.0, 0.0], "optB88-vdW": [0.0, 0.0, 0.0], "spread": [0.0, 0.0, 0.0]}}, "at_400_C": {"without the inhibitor": "By r²SCAN+rVV10, on TiN(100) the precursor binds by 6.6 eV and stays, and is assumed to be taken up at every collision, which is an upper limit, as any barrier on its way in is left out. On Al₂O₃ the precursor is taken up by reacting (O–H* + MoCl₅ → O–MoCl₄* + HCl), at about 10^4 s⁻¹. On Al₂O₃ part of that reaction's way has no calculated top, so the rate may be too high. Its calculated uptake is within tenfold on the two by all 3 methods. It's over 1 s⁻¹ on both by all 3 methods."}}, "run_times": {"about": "Measured hours of all the calculations that this pair draws on, most of which other records share. A card is a GPU.", "programs": ["dft", "dft", "PET-MAD-S 1.6.0", "dft-python", "simple-dftd3 1.7"], "r²SCAN+rVV10": {"core_hours": 2876.75}, "rev-vdW-DF2": {"core_hours": 205.77}, "optB88-vdW": {"core_hours": 259.83}, "HSE06-D3(BJ)": {"core_hours": 66.18, "card_hours": 0.12}, "ωB97M-V": {"core_hours": 44.85, "card_hours": 0.09}, "searches, and other runs": {"core_hours": 1203.68, "card_hours": 0.33}}}